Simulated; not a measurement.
{"formula": "TaTe4I", "space_group": "P-1", "property": "point defect", "of": {"defect": "O on I's site"}, "method": {"name": "HSE06 supercell at one k-point, with the atoms held where r²SCAN+rVV10 left them after a search in PBEsol, and corrected for its size", "program": "VASP 6.6.1, with our DFT code for the band gap and the permittivities, and pydefect 0.10.1 for the correction"}, "notes": ["Only the nearest neighbours are listed, so longer bonds may be left out."], "caution": "Some of these results are doubtful; see the notes after them.", "values": {"host_band_gap_eV": 0.68, "stable_charges": [1, -1], "transition_levels": [{"charges": "+1/-1", "above_valence_band_eV": 0.22, "below_conduction_band_eV": 0.45}]}, "structure": {"cell": {"a": 6.729, "b": 7.918, "c": 8.568, "alpha": 112.53, "beta": 102.53, "gamma": 101.03}, "sites": [["Ta", "2i", 0.2495, 0.0013, 0.4989], ["Te", "2i", 0.0315, 0.8773, 0.7069], ["Te", "2i", 0.1198, 0.3288, 0.6704], ["Te", "2i", 0.3836, 0.8568, 0.1916], ["Te", "2i", 0.4614, 0.7483, 0.5751], ["I", "2i", 0.2489, 0.4004, 0.0728]], "relaxed_in": "r²SCAN+rVV10", "starting_structure": "a calculated one from the Materials Project"}, "ground_state": {"method": "r²SCAN+rVV10", "program": "our DFT code", "energy_above_hull_meV_per_atom": 0, "magnetic_order": "none"}, "notes_on_the_results": {"notes": ["Charges from +1 to −1 were calculated, in a supercell of 48 atoms whose images lie 11.3 Å apart. There, at one mean-value k-point, away from Γ, VASP relaxed ten defect structures with PBEsol, and then, with r²SCAN+rVV10, the best at each charge that the defect held. A relaxation stops, often at its first step in the second functional, once it is predicted to gain under 4 meV more in the first or 8 meV in the second, and that gain is counted. One that runs out of steps may have up to 50 meV left. The size correction (after Kumagai and Oba) uses a static permittivity of 10 to 39 by axis, from our DFT code's perturbation theory with r²SCAN. That functional gives this crystal a direct gap of only 0.50 eV, so the permittivity is a rough one, from a coarse k-mesh that avoids the points of high symmetry.", "VASP then ran HSE06 on three of the defect's structures and on the perfect cell, with the atoms held. Those are the states that were stable in r²SCAN or might become so, and the hybrid hasn't tested any other charge. The valence-band top is the perfect cell's highest level, moved by r²SCAN's step from its k-point to the true top, and the gap of 0.7 eV is HSE06's by our DFT code. These values leave out spin–orbit coupling, which narrows the ground state's gap by 0.08 eV.", "As the Fermi level rises through the gap, the defect's charge goes from +1 to −1. (+1/−1) lies 0.22 eV above the valence-band top and 0.45 eV below the conduction-band bottom. It takes more than one electron at once (negative U), and there the charge 0 lies 0.12 eV higher.", "Counting from the valence-band top, the study from r²SCAN+rVV10's energies, in the same gap, has (+1/−1) at 0.09 eV.", "At a charge of −1, it has 2 Te at 2.11 Å, where I had 2 Te at 3.16 to 3.23 Å, and lies 1.0 Å off the site. At a charge of +1, it has 1 I at 1.96 Å and 2 Te at 2.53 to 2.58 Å, where I had 2 Te at 3.16 to 3.23 Å, and lies 1.8 Å off the site.", "At a charge of 0, HSE06 leaves a force of 0.8 eV/Å, net of any in the perfect cell, on an atom of a localised state that misses being stable by 0.12 eV, so that state might gain up to some tenths of an eV by relaxing.", "The remaining notes are on the crystal's structure and ground state.", "In r²SCAN+rVV10, a gap as narrow as this crystal's is often half the real one, or less."], "on_the_method": {"known_error": "Only two deep acceptors' levels were checked, which were 0.06 and 0.13 eV deeper than measured."}}, "run_times": {"this_property": ["Our DFT code, r²SCAN single point (12 atoms, 36 k-points): 15 s on 4 vCPUs (AMD EPYC).", "Our DFT code, r²SCAN single point (12 atoms, 120 k-points): 14 s on 16 vCPUs (AMD EPYC).", "Our DFT code, r²SCAN single point with band energies, 3 runs (12 atoms, 72 k-points): from 12 s (bands at 30 k-points) to 35 s (bands at 204 k-points) on 16 vCPUs (AMD EPYC), summing to 64 s.", "Our DFT code, HSE06 single point with band energies (12 atoms, 48 k-points, bands at 5 k-points): 3.3 min on 32 vCPUs (AMD EPYC).", "Our DFT code, HSE06 single point (12 atoms, 48 k-points): 2.1 min on 32 vCPUs (AMD EPYC).", "Our DFT code, r²SCAN single point with band energies (12 atoms, 60 k-points, bands at 4 k-points): 28 s on 4 vCPUs (AMD EPYC).", "Our DFT code, r²SCAN DFPT permittivity and Born charges with their ground state (12 atoms, 36 k-points): 7.5 min on 16 vCPUs (AMD EPYC).", "Our DFT code, r²SCAN DFPT Γ-point phonons with their ground state (12 atoms, 36 k-points): 67 s on 16 vCPUs (AMD EPYC).", "pydefect, finite-size charge corrections, 11 runs: 2 to 4 s each on 4 vCPUs, summing to 29 s.", "Its runs, timed or not, include those on the perfect crystal, and the semilocal search for the defect's structures."]}}